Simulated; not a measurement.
{"formula": "Sc3FeAu2", "space_group": "P4/mmm", "property": "electric field gradients and quadrupole couplings", "method": {"name": "r²SCAN", "program": "dft", "known_error": "These runs use the DFT code's usual PAW data, as the ground state did."}, "notes": ["The gradients are for atoms at rest. Vzz is the tensor's principal value of largest size. A coupling is the size of eQVzz/h, for the isotope's tabulated quadrupole moment Q (Stone, IAEA, INDC(NDS)-0833, 2021). A site's number counts its element's sites in the structure's order.", "Spin–orbit coupling is left out, which can move the gradients at and beside Au. In our tests it moved some heavy elements' by next to nothing, and Bi's in Bi₂Se₃ by over half.", "The gradients are those of the magnetic state, whose order, uneven filling of the orbitals or slight distortion can give a site a gradient or an asymmetry that the structure's symmetry forbids. Where it makes a site's atoms differ, the largest is given. An NQR line leaves out the hyperfine field of that order, which would split it.", "The remaining notes are on the crystal's structure and ground state.", "r²SCAN puts the magnetic metals Cr, Fe and Co too low in energy beside many of their compounds, so one that has been made can seem unstable, most of all where that element is among its competing phases.", "r²SCAN can give a metal moments that are too large, or that the real one lacks, and can choose the wrong order."], "caution": "Some of these results are doubtful; see the notes after them.", "values": {"sites": {"Sc1": {"Vzz_1e21_V_per_m2": 0.35, "asymmetry": 0.0, "isotope": "45Sc", "quadrupole_coupling_size_MHz": 1.86, "highest_NQR_line_MHz": 0.399}, "Sc2": {"Vzz_1e21_V_per_m2": 0.29, "asymmetry": 0.0, "isotope": "45Sc", "quadrupole_coupling_size_MHz": 1.54, "highest_NQR_line_MHz": 0.331}, "Fe": {"Vzz_1e21_V_per_m2": 1.32, "asymmetry": 0.0}, "Au": {"Vzz_1e21_V_per_m2": -9.64, "asymmetry": 0.0, "Vzz_axis": "along c", "isotope": "197Au", "quadrupole_coupling_size_MHz": 128, "highest_NQR_line_MHz": 63.8}}}, "structure": {"cell": {"a": 3.306, "c": 10.109}, "sites": [["Sc", "1a", 0, 0, 0], ["Sc", "2g", 0, 0, 0.3469], ["Fe", "1d", 0.5, 0.5, 0.5], ["Au", "2h", 0.5, 0.5, 0.1711]], "relaxed_in": "r²SCAN", "starting_structure": "a calculated one from the Alexandria database"}, "ground_state": {"method": "r²SCAN", "program": "dft", "energy_above_hull_meV_per_atom": 93, "magnetic_order": "antiferromagnetic"}, "notes_on_the_results": {"notes": ["By Löwdin's projections in the DFT code, Au's d orbitals hold 9.60 electrons, and dxy + dx²−y² − (dxz + dyz)/2 − dz² is +0.01, with z along the axis of Vzz. These counts move charge from anions to cations, so they compare only between sites with like neighbours, and to about 0.03 electron. A positive imbalance makes Vzz more positive, but uneven p orbitals, which aren't counted, often outweigh it.", "The gradient at Au is less sure than the known error says. Those of linear gold(I) were 11 to 38% too small, and those of square-planar gold(III) up to 1.9 mm/s off, most of all where the measured one is near zero.", "At Sc1, Sc2 and Fe, a coarser mesh of k-points may change the gradient by up to a quarter, or by 0.04 × 10²¹ V/m² where it is small."]}, "run_times": {"this_property": ["r²SCAN single point with electric field gradients (12 atoms, 900 k-points, spin-polarised): 3.0 min on 4 vCPUs (Intel Xeon).", "r²SCAN single point with electric field gradients on a coarser k-mesh as a check (12 atoms, 484 k-points, spin-polarised): 4.4 min on 4 vCPUs (Intel Xeon).", "r²SCAN single point (12 atoms, 484 k-points, spin-polarised): 29 s on 16 vCPUs (AMD EPYC).", "Together these used 37 vCPU-minutes."]}}